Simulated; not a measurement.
{"formula": "Pd12Au6Sb", "space_group": "R-3", "property": "Mössbauer parameters", "of": {"nucleus": "121Sb"}, "method": {"name": "r²SCAN", "program": "dft", "known_error": "In our tests its isomer shifts missed 16 measured ones by 0.5 mm/s on average, and its quadrupole couplings missed 83 measured ones of various elements, three of them Sb's, by 10% in the median."}, "notes": ["The parameters are for atoms at rest. Velocities are for the γ ray of 37.13 keV. The coupling is eQVzz, for the ground level's tabulated quadrupole moment Q of −543 mb (Stone, IAEA, INDC(NDS)-0833, 2021).", "The isomer shift is against InSb, from the density at the nucleus by a straight line that is fitted to the measured shifts of 16 sites. In our tests that line put InSb itself at +0.47 mm/s, and not at zero. How well it ranks similar crystals hasn't been tested.", "Spin–orbit coupling is left out, which can move the gradients at and beside Au and Sb. In our tests it moved some heavy elements' by next to nothing, and Bi's in Bi₂Se₃ by over half."], "caution": "Some of these results are doubtful; see the notes after them.", "structure": {"cell": {"a": 12.294, "c": 6.939}, "sites": [["Pd", "18f", 0.0179, 0.1393, 0.6683], ["Pd", "18f", 0.072, 0.5619, 0.6662], ["Au", "18f", 0.034, 0.2792, 0.3347], ["Sb", "3a", 0, 0, 0]], "relaxed_in": "r²SCAN", "starting_structure": "a guess, made by putting other elements into another crystal's structure, and relaxing or resizing it with learned potentials"}, "values": {"sites": {"Sb": {"isomer_shift_mm_per_s": 1.87, "quadrupole_coupling_mm_per_s": -0.39, "Vzz_1e21_V_per_m2": 0.88, "asymmetry": 0, "Vzz_axis": "along c"}}}, "ground_state": {"method": "r²SCAN", "program": "dft", "energy_above_hull_meV_per_atom": 2, "magnetic_order": "none"}, "notes_on_the_results": {"notes": ["At Sb, a coarser mesh of k-points changes the quadrupole coupling by 0.03 mm/s.", "By Löwdin's projections, Sb's valence shell holds 1.52 s and 3.10 p electrons, of which the p orbital along the axis of Vzz holds 1.03 electrons, and the two across it 1.04 each on average. These counts move charge from anions to cations, so they compare only between sites with like neighbours, and to about 0.03 electron. In our tests an imbalance of under 0.2 electron followed the gradient poorly. In a few test crystals an s electron was worth about −19 mm/s of shift, and a p electron +1."]}, "run_times": {"this_property": ["r²SCAN single point with electric field gradients, 2 runs (19 atoms): 30 s (7×7×7 k-mesh) and 46 s (9×9×9 k-mesh) on 16 vCPUs (Intel Xeon).", "r²SCAN single point (19 atoms, 7×7×7 k-mesh): 24 s on 16 vCPUs (AMD EPYC).", "Together these used 27 vCPU-minutes."]}}